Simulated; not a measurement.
{"formula": "Eu2H3I", "space_group": "P-3m1", "property": "relaxed structure and formation energy", "method": {"name": "r²SCAN", "program": "dft", "known_error": "On compounds other than oxides and halides in our tests, it missed measured formation enthalpies by 0.06 eV per atom and volumes by 1.6% on average. Its competing phases and elements may have used any of our builds. Put on one zero, their energies agreed within 0.13 meV per atom in nine of ten, but about one magnetic run in fifty ended in another state."}, "notes": ["A learned potential took the relaxation's first steps, and DFT finished it. No distortion of lower symmetry was looked for, except any that an order of spins or orbitals brings, so the crystal may be unstable against one.", "The values with spin–orbit coupling rest on a further run, with no atom moved and the spins started along c. All the others leave it out.", "The hull is built from a list of measured and predicted phases of these elements, in the same method. Most of those were relaxed by a learned potential and then loosely by DFT, which in a few left the potential's cell as it was.", "The formation energy leaves out zero-point energy, which matters with so much hydrogen.", "A label such as H1 counts that element's sites, in the structure's order.", "Our list of phases has no other structure of this formula, so none was compared.", "r²SCAN can make the volume of a compound of divalent Eu 5% too small.", "r²SCAN can choose the wrong magnetic order, or give one to a crystal that really has none."], "caution": "Some of these results are doubtful; see the notes after them.", "values": {"formation_energy_eV_per_atom": -1.003, "energy_above_hull_meV_per_atom": 1, "cohesive_energy_eV_per_atom": 3.11, "band_gap_eV": 0.3, "gap_is_direct": false, "least_direct_gap_eV": 0.58, "density_g_per_cm3": 6.49, "volume_Å3_per_atom": 18.49, "magnetic_order": "ferromagnetic", "kind_of_order_is_decided_in_this_method": false, "net_moment_μB_per_formula_unit": 14.0, "formation_energy_with_spin_orbit_eV_per_atom": -0.997, "band_gap_with_spin_orbit_eV": 0.21, "dimensions_of_bonding": 3, "is_polar": false, "nearest_neighbours_Å": {"Eu–H": 2.39, "H–H": 2.61, "Eu–I": 3.4}, "neighbours": {"Eu": "7 H (1 at 2.39, 3 at 2.40 and 3 at 2.73 Å) and 3 I at 3.40 Å", "H1": "6 H at 2.61 Å and 6 Eu at 2.73 Å", "H2": "4 Eu (1 at 2.39 and 3 at 2.40 Å)", "I": "6 Eu at 3.40 Å"}, "shortest_distances_of_other_pairs_Å": {"Eu–Eu": 3.58}, "lowest_mixture_of_other_formulas": [{"formula": "EuH2", "space_group": "Pnma", "share_of_atoms": 0.5, "formation_energy_eV_per_atom": -0.683, "structure_is_from": "the Materials Project"}, {"formula": "EuHI", "space_group": "P4/nmm", "share_of_atoms": 0.5, "formation_energy_eV_per_atom": -1.327, "structure_is_by_analogy": true}], "energy_above_that_mixture_meV_per_atom": 1}, "structure": {"cell": {"a": 4.133, "c": 7.502}, "sites": [["Eu", "2d", "1/3", "2/3", 0.1777], ["H", "1a", 0, 0, 0], ["H", "2d", "1/3", "2/3", 0.8593], ["I", "1b", 0, 0, 0.5]], "relaxed_in": "r²SCAN", "before_relaxation": {"source": "a calculated one, made by putting other elements into a structure from the Materials Project or the Crystallography Open Database and relaxing it with the learned potential PET-OMat", "space_group": "P-3m1", "cell": {"a": 4.125, "c": 7.531}, "sites": [["Eu", "2d", "1/3", "2/3", 0.1775], ["H", "1a", 0, 0, 0], ["H", "2d", "1/3", "2/3", 0.8614], ["I", "1b", 0, 0, 0.5]]}}, "notes_on_the_results": {"notes": ["Through its 7 H and 3 I, Eu shares faces with 9 Eu, edges with 3 Eu, and corners with 6 Eu.", "The formation energy is relative to distorted bcc Eu (antiferromagnetic in r²SCAN), H₂ molecules and solid I₂.", "The relaxed crystal is itself among the listed phases, one built by analogy.", "The magnetic order is undecided, since the lowest states are too close to rank with confidence.", "The gap depends on the order: in r²SCAN and on the same k-points, another state, with opposed spins and no net moment, has a gap that is 0.24 eV wider.", "The band gap is indirect, from A to a point near k = (0.17, 0.17, 0.5). Both edges of the gap belong to the majority spin. The least direct gap within one spin lies at A. r²SCAN puts europium's filled 4f states too high, so the real gap may be much wider than r²SCAN's. Here k is in the reciprocal axes of the conventional cell."]}, "run_times": {"relaxation_and_ground_state": ["r²SCAN single point, 14 runs (spin-polarised): from 5 s (6 atoms, 192 k-points, light settings) to 32 s (12 atoms, 225 k-points) on 4 vCPUs, summing to 3.4 min.", "r²SCAN single point (24 atoms, 48 k-points, spin-polarised, light settings): 9 s on 16 vCPUs (Intel Xeon).", "r²SCAN relaxation (6 atoms, 196 k-points, spin-polarised, 6 steps): 10 s on 4 vCPUs (AMD EPYC).", "r²SCAN single point with band energies (6 atoms, 450 k-points, bands at 159 k-points, spin-polarised): 6 s on 16 vCPUs (AMD EPYC).", "r²SCAN single point with band energies, 3 runs (6 atoms, spin-polarised): from 8 s (450 k-points, bands at 30 k-points) to 22 s (450 k-points, bands at 46 k-points) on 4 vCPUs, summing to 45 s.", "r²SCAN+SOC single point with band energies (6 atoms, 144 k-points, bands at 11 k-points): 26 s on 4 vCPUs (Intel Xeon).", "Together these used 23 vCPU-minutes."]}}